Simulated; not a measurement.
{"material": "amorphous Si₀.₉Ti₀.₁O₁.₇₁N₀.₁₉ on 4H-SiC", "family": "amorphous insulators on GaN and silicon carbide", "design": {"channel": "4H-SiC", "host": "Si", "guest": "Ti", "share": 0.1, "nitrogen": 0.1}, "what": "one cell of amorphous Si₀.₉Ti₀.₁O₁.₇₁N₀.₁₉", "formula": "Ti4N8O68Si36", "method": "Quenched from the melt with the learned potential PET-MAD, which also gave the vibrations, and relaxed with its cell in r²SCAN (our DFT code). The gap with vibrations is from one snapshot, so its difference from the gap at rest is noisy. A gap is at Γ. It passes over one filled level for every 20 anions, and up to as many empty ones that are spread over fewer than ten atoms. The optical permittivity is from r²SCAN in VASP.", "check_against_measurements": {"summary": "Barriers for holes were compared with 18 photoemission values from three groups, mostly of simple oxides on GaN. A change of insulator within one group's values was 0.63 eV off, against 1.03 eV for predicting no change, but among the metal oxides alone it was hardly better than predicting no change. Barriers for electrons failed the same check (1.6 eV off, no better than no change), and oxynitrides, the interface's own dipole and the other properties are unchecked.", "properties": {"barrier for holes": {"bar": "missed, with an error in a change of 0.63 eV, where 0.5 was allowed and predicting no change gives 1.03", "least_change_taken_as_resolved": "0.65 eV"}}, "failed": {"barrier for electrons": "an error in a change of 1.63 eV, against a bar of 0.50 and 1.60 for predicting no change"}}, "caveats": ["The hybrid's gaps of these glasses can miss those of real films by about 2 eV either way. Silica's is 9.9 eV against a measured 8.9 (Afanas'ev and Stesmans, 2000), and MgO's barriers on GaN are 2.3 eV for holes and 0.1 for electrons, against a measured 1.2 and 2.8 (Supardan and colleagues, 2019)."], "caution": "Some of these results are doubtful; see the notes after them.", "quench_ps": 13.8, "partly_crystallised": false, "density_g_cm3": 2.257, "optical_permittivity_zz": 2.312, "gap_ev": {"r2scan": 3.359, "hse06": 4.502, "dielectric_dependent_pbe0": 7.026, "dielectric_dependent_pbe0_with_vibrations": 7.306}, "cations": {"Si": {"anions_around": 4.0, "median_bond_angstrom": 1.625}, "Ti": {"anions_around": 4.5, "median_bond_angstrom": 1.906}}, "largest_force_left_ev_angstrom": 0.025, "structure_from_learned_potential": {"lattice_angstrom": [[12.065, 0.0, 0.0], [0.0, 12.065, 0.0], [0.0, 0.0, 12.065]], "sites_fractional": [["N", 0.4343, 0.6346, 0.2898], ["O", 0.0558, 0.9054, 0.8735], ["O", 0.0962, 0.3411, 0.3425], ["O", 0.4627, 0.2471, 0.5852], ["Si", 0.5192, 0.9539, 0.7692], ["Si", 0.9303, 0.6649, 0.2763], ["Si", 0.9711, 0.2963, 0.3538], ["Si", 0.0363, 0.0694, 0.3723], ["O", 0.638, 0.1943, 0.4769], ["O", 0.2522, 0.6807, 0.4041], ["O", 0.377, 0.3326, 0.9527], ["Si", 0.2374, 0.1012, 0.0737], ["O", 0.6692, 0.7847, 0.357], ["O", 0.0305, 0.1201, 0.8489], ["Si", 0.9734, 0.999, 0.8243], ["Si", 0.1301, 0.8981, 0.9845], ["Si", 0.5483, 0.5283, 0.5409], ["O", 0.9784, 0.1689, 0.3048], ["O", 0.0898, 0.1748, 0.6158], ["Si", 0.5082, 0.382, 0.9893], ["O", 0.9632, 0.8234, 0.5187], ["Si", 0.7575, 0.0573, 0.1927], ["O", 0.4611, 0.9935, 0.8871], ["Si", 0.8232, 0.565, 0.0511], ["O", 0.206, 0.0289, 0.1831], ["O", 0.6571, 0.2939, 0.6728], ["Si", 0.3202, 0.9641, 0.2191], ["O", 0.7468, 0.1526, 0.0989], ["O", 0.904, 0.5826, 0.1629], ["O", 0.9602, 0.0569, 0.4939], ["O", 0.1729, 0.7731, 0.0039], ["O", 0.7796, 0.6767, 0.993], ["O", 0.5787, 0.7193, 0.8983], ["Si", 0.0054, 0.9247, 0.5797], ["O", 0.5888, 0.4067, 0.4993], ["O", 0.3644, 0.7224, 0.1097], ["N", 0.2493, 0.4935, 0.3445], ["O", 0.653, 0.9397, 0.7807], ["O", 0.1436, 0.1835, 0.0287], ["Si", 0.3718, 0.9352, 0.9712], ["Si", 0.9742, 0.9126, 0.1977], ["Si", 0.72, 0.9717, 0.8928], ["O", 0.5211, 0.1918, 0.2872], ["Ti", 0.5447, 0.5732, 0.1853], ["N", 0.8225, 0.6212, 0.353], ["O", 0.4222, 0.5491, 0.4985], ["O", 0.8739, 0.3717, 0.3009], ["N", 0.4711, 0.4574, 0.1014], ["Si", 0.6994, 0.2028, 0.9847], ["O", 0.1944, 0.2803, 0.8401], ["Si", 0.4094, 0.1486, 0.6574], ["Si", 0.6623, 0.7455, 0.0003], ["Ti", 0.3082, 0.4405, 0.0645], ["O", 0.6346, 0.6252, 0.5054], ["O", 0.2534, 0.5689, 0.002], ["O", 0.1567, 0.1017, 0.423], ["O", 0.6038, 0.6997, 0.1127], ["O", 0.9418, 0.2779, 0.4858], ["Si", 0.3947, 0.7587, 0.2362], ["Si", 0.4589, 0.7436, 0.8421], ["O", 0.6645, 0.0919, 0.9181], ["Si", 0.8924, 0.3736, 0.8987], ["O", 0.9546, 0.9723, 0.6953], ["Si", 0.1701, 0.6125, 0.3171], ["O", 0.9352, 0.7873, 0.2242], ["O", 0.5877, 0.9961, 0.3895], ["O", 0.3727, 0.0512, 0.3055], ["O", 0.3471, 0.1711, 0.1243], ["Si", 0.6085, 0.8927, 0.3036], ["O", 0.0087, 0.3208, 0.9354], ["N", 0.6385, 0.54, 0.3051], ["O", 0.8746, 0.9983, 0.1788], ["Si", 0.4608, 0.5053, 0.7791], ["Si", 0.5876, 0.2868, 0.558], ["O", 0.3138, 0.2716, 0.3189], ["O", 0.0459, 0.921, 0.0864], ["Si", 0.1758, 0.0862, 0.5569], ["O", 0.4932, 0.8463, 0.2589], ["N", 0.2411, 0.9934, 0.9724], ["O", 0.3574, 0.4188, 0.7594], ["O", 0.3989, 0.9512, 0.1039], ["Si", 0.2185, 0.367, 0.2891], ["Si", 0.2405, 0.6807, 0.0728], ["Ti", 0.7837, 0.4917, 0.2622], ["Si", 0.9627, 0.1773, 0.5708], ["Si", 0.35, 0.5831, 0.3919], ["Si", 0.3883, 0.1772, 0.2581], ["O", 0.3744, 0.8086, 0.9242], ["O", 0.6712, 0.9527, 0.1996], ["O", 0.5378, 0.4539, 0.8785], ["O", 0.4741, 0.8301, 0.7393], ["Si", 0.6147, 0.1272, 0.3643], ["O", 0.5407, 0.5207, 0.6742], ["O", 0.2991, 0.1102, 0.5945], ["Si", 0.0937, 0.2219, 0.91], ["O", 0.8851, 0.4907, 0.9611], ["N", 0.7885, 0.2762, 0.9043], ["O", 0.7268, 0.4928, 0.1122], ["O", 0.0391, 0.6196, 0.3397], ["O", 0.2915, 0.8435, 0.2671], ["Si", 0.3242, 0.3076, 0.8275], ["O", 0.8697, 0.1779, 0.6652], ["O", 0.7353, 0.1279, 0.3046], ["O", 0.4901, 0.0434, 0.6744], ["O", 0.8826, 0.3934, 0.763], ["Ti", 0.7882, 0.2785, 0.7424], ["O", 0.3833, 0.1994, 0.7787], ["O", 0.0372, 0.9546, 0.3085], ["Si", 0.6884, 0.6529, 0.3836], ["O", 0.6967, 0.876, 0.9856], ["O", 0.1767, 0.6538, 0.1887], ["O", 0.4083, 0.6254, 0.8072], ["O", 0.1371, 0.9613, 0.5863], ["O", 0.5898, 0.2787, 0.0067], ["O", 0.8518, 0.9903, 0.8812], ["N", 0.2123, 0.3829, 0.1517]]}, "structure_after_r2scan": {"lattice_angstrom": [[12.081, -0.042, -0.078], [-0.042, 11.914, 0.056], [-0.078, 0.056, 12.281]], "sites_fractional": [["N", 0.4331, 0.6321, 0.2901], ["O", 0.0536, 0.9042, 0.8789], ["O", 0.0953, 0.3413, 0.3302], ["O", 0.4641, 0.2417, 0.5845], ["Si", 0.5184, 0.951, 0.775], ["Si", 0.9299, 0.6645, 0.275], ["Si", 0.9724, 0.2968, 0.3539], ["Si", 0.0345, 0.0673, 0.3768], ["O", 0.6388, 0.1971, 0.4731], ["O", 0.2532, 0.6823, 0.4014], ["O", 0.3809, 0.3288, 0.9471], ["Si", 0.2391, 0.1052, 0.073], ["O", 0.6693, 0.7856, 0.355], ["O", 0.0304, 0.1209, 0.8499], ["Si", 0.973, 0.998, 0.8259], ["Si", 0.1277, 0.9018, 0.9894], ["Si", 0.5474, 0.5314, 0.5418], ["O", 0.9751, 0.1669, 0.31], ["O", 0.0959, 0.1722, 0.6165], ["Si", 0.5105, 0.3825, 0.9848], ["O", 0.9502, 0.8244, 0.5231], ["Si", 0.7566, 0.0608, 0.1922], ["O", 0.4602, 0.9919, 0.8894], ["Si", 0.8237, 0.5622, 0.0543], ["O", 0.2081, 0.0317, 0.1808], ["O", 0.6599, 0.2901, 0.6693], ["Si", 0.3217, 0.9645, 0.2152], ["O", 0.7493, 0.1547, 0.0966], ["O", 0.9037, 0.5819, 0.1644], ["O", 0.9606, 0.0572, 0.4976], ["O", 0.17, 0.7763, 0.0131], ["O", 0.7753, 0.6739, 0.9977], ["O", 0.5732, 0.7187, 0.907], ["Si", 0.9991, 0.9244, 0.5831], ["O", 0.5847, 0.4078, 0.5026], ["O", 0.3636, 0.7187, 0.1121], ["N", 0.2479, 0.4921, 0.348], ["O", 0.6515, 0.9351, 0.787], ["O", 0.1453, 0.1881, 0.0267], ["Si", 0.3694, 0.935, 0.9718], ["Si", 0.9741, 0.9158, 0.1979], ["Si", 0.7203, 0.97, 0.8956], ["O", 0.5218, 0.1973, 0.2857], ["Ti", 0.5399, 0.5725, 0.1856], ["N", 0.8208, 0.6214, 0.3475], ["O", 0.4217, 0.5536, 0.4991], ["O", 0.872, 0.3702, 0.3042], ["N", 0.4713, 0.4591, 0.0929], ["Si", 0.702, 0.2036, 0.9825], ["O", 0.1964, 0.281, 0.8391], ["Si", 0.4097, 0.1433, 0.6569], ["Si", 0.66, 0.7445, 0.0055], ["Ti", 0.3084, 0.4393, 0.0553], ["O", 0.6362, 0.6251, 0.5013], ["O", 0.2486, 0.5708, 0.0024], ["O", 0.156, 0.0983, 0.4263], ["O", 0.6027, 0.6991, 0.1169], ["O", 0.9536, 0.2819, 0.4856], ["Si", 0.3942, 0.7575, 0.2361], ["Si", 0.4541, 0.7415, 0.8485], ["O", 0.6658, 0.0914, 0.9184], ["Si", 0.8935, 0.377, 0.8979], ["O", 0.9558, 0.9724, 0.6987], ["Si", 0.1695, 0.612, 0.3179], ["O", 0.9365, 0.7877, 0.2213], ["O", 0.5894, 0.9983, 0.3865], ["O", 0.3759, 0.0508, 0.3009], ["O", 0.3498, 0.1747, 0.1235], ["Si", 0.6081, 0.8946, 0.3022], ["O", 0.0124, 0.3259, 0.9286], ["N", 0.6372, 0.5391, 0.3023], ["O", 0.8729, 0.0001, 0.1816], ["Si", 0.4628, 0.5051, 0.7765], ["Si", 0.5877, 0.2846, 0.5569], ["O", 0.3134, 0.2696, 0.3177], ["O", 0.0435, 0.9287, 0.0878], ["Si", 0.1767, 0.08, 0.5576], ["O", 0.4922, 0.847, 0.2588], ["N", 0.24, 0.9965, 0.9739], ["O", 0.361, 0.4158, 0.7547], ["O", 0.3984, 0.9506, 0.1022], ["Si", 0.2204, 0.3673, 0.2868], ["Si", 0.2377, 0.6797, 0.0768], ["Ti", 0.7797, 0.4884, 0.2609], ["Si", 0.969, 0.1805, 0.5715], ["Si", 0.3497, 0.5833, 0.392], ["Si", 0.3897, 0.1794, 0.2557], ["O", 0.3686, 0.8064, 0.9267], ["O", 0.6686, 0.9559, 0.1992], ["O", 0.541, 0.4527, 0.874], ["O", 0.4701, 0.8271, 0.7458], ["Si", 0.6158, 0.1311, 0.3612], ["O", 0.5407, 0.5273, 0.6734], ["O", 0.3019, 0.0989, 0.5931], ["Si", 0.0953, 0.2241, 0.9082], ["O", 0.8863, 0.4918, 0.9642], ["N", 0.7916, 0.2761, 0.902], ["O", 0.73, 0.4848, 0.113], ["O", 0.039, 0.6201, 0.3394], ["O", 0.2909, 0.8426, 0.2628], ["Si", 0.3264, 0.3049, 0.824], ["O", 0.8771, 0.1852, 0.6638], ["O", 0.7345, 0.1336, 0.3006], ["O", 0.4931, 0.0407, 0.6793], ["O", 0.8788, 0.4002, 0.7649], ["Ti", 0.7907, 0.2803, 0.7413], ["O", 0.3797, 0.1947, 0.7741], ["O", 0.0365, 0.9544, 0.3096], ["Si", 0.6885, 0.6521, 0.3809], ["O", 0.6975, 0.8759, 0.9902], ["O", 0.1756, 0.6503, 0.1904], ["O", 0.4062, 0.6217, 0.8108], ["O", 0.1328, 0.9551, 0.5869], ["O", 0.5931, 0.2796, 0.0037], ["O", 0.8514, 0.9893, 0.88], ["N", 0.2229, 0.3858, 0.1518]]}, "notes_on_the_results": {"known_limit": "Against 12 measured cases on GaN and SiC, ten of this method's conduction edges were within about 0.8 eV, as often high as low. MgO's was about 3 eV too low, and that of an oxide of Al and Ti 1.5 eV too high. So a change in the barrier for electrons between insulators was no better than predicting none. "}, "run_times": ["r²SCAN and HSE06 on the channel's crystal in our DFT code (8 atoms): 8 s on 16 vCPUs (Intel Xeon).", "melt, quench and vibrations of the glass with PET-MAD, 6 runs (116 atoms): 2,760 to 3,113 s each on 4 vCPUs (AMD EPYC).", "r²SCAN relaxation of the glass in our DFT code, 6 runs (116 atoms): 142 to 260 s each on 16 vCPUs (AMD EPYC).", "levels of the glass in our DFT code, once with HSE06 and twice with dielectric-dependent PBE0, 6 runs (116 atoms): 180 to 379 s each on 16 vCPUs (AMD EPYC, Intel Xeon).", "melt and quench of the insulator on the channel with PET-MAD, 10 runs (290 atoms): 681 to 2,404 s each on 16 vCPUs (AMD EPYC, Intel Xeon).", "r²SCAN relaxation of the stack in our DFT code, 10 runs (386 atoms): 150 to 489 s each on 16 vCPUs (AMD EPYC, Intel Xeon)."]}